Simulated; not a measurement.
{"property": "local vibrational modes of a defect", "host": "bulk 2H-MoS₂", "formula": "MoS2", "defect": "C on a site of S paired with Ti on a site of Mo", "symbol": "C_S–Ti_Mo", "charge": "-1", "space_group_of_the_host": "P6_3/mmc", "series": ["Local modes of C on a site of S paired with another defect, in bulk 2H-MoS₂", "Local modes of C_S–Ti_Mo in bulk 2H-MoS₂, by charge", "Local modes of C_S–Ti_Mo(-1) across hosts"], "method": "Every value is calculated by DFT, and not measured, in the plane-wave PAW program VASP 6.6.1, and is in the meta-GGA r²SCAN unless it's under another method's name. The cell has 72 sites, on the measured lattice (Physical Review B 65, 0921051, 2002), with one mean-value k-point, a cutoff of 500 eV and the PAW files C_GW_new, Mo_sv_GW, S_GW and Ti_sv_GW. Its charge has a uniform background, and its forces no correction for that. Each run began with a rough one in PBEsol, from neutral atoms, whose mismatch in charge can set off a BRMIX warning there. The form and spin that it starts from were the lowest at this charge in HSE06, in a search of many sites, shapes and spins in our DFT code, on an earlier build, in which this charge is stable for some Fermi levels. That leaves out states whose carrier spreads into the host's bands. Such a search misses a lower form in about 4% of cases. r²SCAN relaxed that start, and moved the light atom (C#1) by ±0.02 Å along three axes. The other force constants began as the perfect supercell's in r²SCAN, with guessed springs for new bonds. Those that a local mode needs were then calculated, by further moves along it, until at least 95% of it lay along calculated moves. That analysis is by our own code. To compare methods, the screened hybrid HSE06 and the GGAs PBEsol and RPBE were each set to relax the defect in that cell, and to move it there along the highest of those modes, up to three (only the highest of a degenerate set), allowing for a small change in their shape. All keep that one lattice. Each method's own would change its values. There is no dispersion term, spin–orbit coupling, temperature or zero-point expansion of the lattice.", "lab_check": "For modes of heavier atoms, r²SCAN passed a check against 45 measured lines in semiconductors, with none in an oxide. It found no mode for one. Its harmonic values of the rest were 2.0% off on average and 9% at worst, and its changes between defects in one host were 8% off, with the right sign in 269 of the 270 that were over 3%. HSE06 was about 2% off, and PBEsol and RPBE 3 to 4% too low. Over both H and heavier atoms, 45 isotope shifts were 4.6% off. Most of the measured lines were read in abstracts, reviews and tables, and no mode in a gap of the host's bands was among them.", "known_error": "In 95 defects in oxides, nitrides and other crystals with wide gaps, a cell of about twice this size changed local modes by 0.5% on average and 2.6% at most, but for one that relaxed otherwise. A 2×2×2 k-mesh changed those of about 120 defects by 0.2% on average and 3% at most. Harder PAW files at 950 eV changed 115 defects' modes by 0.5% on average and 7% at most. Moving every atom changed three defects' by at most 0.2%. A mode near a band's edge can count as local in one cell and not in another, and one can be missed if it's weakly localised, above all in a gap, or if it lies mostly on a displaced neighbour. Under 1,000 cm⁻¹ HSE06's values, which come from its forces, are now and then rough. ", "definitions": "A local mode here lies outside the perfect crystal's phonon bands (over 1% above their top, or in a gap and 2.5% clear of them), and has at least 30% of its kinetic energy on the light atoms and their neighbours. The defect's other atoms may have modes of their own, which are given apart, and only where they were calculated and lie over 2% above the bands. The point group is that of the atoms within about 3 Å of the defect, to 0.05 Å. Modes that it makes degenerate are given as one, at their mean, since the cell's shape and its k-points can split them, and can lower the point group too. Wavenumbers are harmonic unless they're called anharmonic, and are for each element's commonest isotope. Whether a mode shows in infrared absorption or Raman scattering isn't calculated. A light atom's force constants and own wavenumbers are with every other atom held, along its three principal axes, and aren't lines of a spectrum. Its quartiles are those of the wavenumbers among which its kinetic energy along that axis is shared once all atoms move. Inside the host's bands these are rough, since they rest mostly on the perfect crystal's force constants, and are no sharp lines. A small v is a vacancy.", "structure_in_r²SCAN": {"shape": "One Ti lies on a 6-fold site of Mo, with 1 C at 2.04 Å and 5 S at 2.38 to 2.43 Å. One C lies 0.98 Å from a 3-fold site of S, with 2 Mo at 2.01 Å, 1 Ti at 2.04 Å and 1 S at 2.07 Å. Those two atoms are 2.04 Å apart.", "point_group": "Cs", "atoms_Å": {"C#1": "0.000 0.000 0.000", "Mo#2": "1.645 0.960 0.627", "Mo#3": "-0.011 -1.906 0.631", "Ti#4": "-1.697 0.975 0.588", "S#5": "-0.027 0.017 2.074"}, "largest_force_left_eV/Å": 0.008}, "electrons_in_r²SCAN": {"net_spin_μB": 1, "moments_in_the_atoms'_spheres_μB": {"C#1": 0.05, "Ti#4": 0.12}, "least_gap_within_one_spin_at_the_k_point_eV": 0.4, "energies_of_other_net_spins_above_it_unrelaxed_eV": {"3 μB": 1.3}}, "top_of_the_host's_phonon_bands_in_r²SCAN": "476 cm⁻¹, from the force constants of a perfect cell of 120 sites. Those lack the long-range field of the longest longitudinal optical waves, which may lie higher, or in a gap. Without that field a gap among the optical bands can also close, and a mode in it then isn't listed.", "local_modes": [{"r²SCAN_wavenumber_cm⁻¹": 651, "degeneracy": 1, "lies": "37% above the host's phonon bands", "shares_of_its_kinetic_energy": {"C#1": 0.86, "Ti#4": 0.07, "Mo#2": 0.04}, "moves_for_a_longest_of_1": {"C#1": "0.96 -0.20 0.19", "Mo#2": "-0.07 -0.03 -0.01", "Ti#4": "-0.12 0.07 0.02", "S#5": "0.04 0.00 -0.06"}, "changes_of_bonds_with_those_moves": {"C#1–Mo#2": -0.83, "C#1–Mo#3": -0.27, "C#1–Ti#4": 0.98, "C#1–S#5": -0.23}, "direction_of_C#1's_move": "79° from the c axis", "isotopes_in_r²SCAN": [{"change": "¹³C in place of ¹²C at C#1", "wavenumber_cm⁻¹": 629, "shift_cm⁻¹": -22.0}], "by_method_cm⁻¹": {"r²SCAN": 651, "HSE06": 655, "PBEsol": 638, "RPBE": 629, "r²SCAN with harder PAW files at 950 eV": 650}, "methods'_range_as_%_of_their_mean": 4.1}, {"r²SCAN_wavenumber_cm⁻¹": 628, "degeneracy": 1, "lies": "32% above the host's phonon bands", "shares_of_its_kinetic_energy": {"C#1": 0.89, "Mo#3": 0.06, "Mo#2": 0.03}, "moves_for_a_longest_of_1": {"C#1": "0.23 0.97 -0.08", "Mo#2": "-0.05 -0.03 -0.01", "Mo#3": "0.01 -0.09 0.02", "Ti#4": "0.05 0.00 -0.01", "S#5": "0.01 0.05 0.02"}, "changes_of_bonds_with_those_moves": {"C#1–Mo#2": -0.69, "C#1–Mo#3": 1.04, "C#1–Ti#4": -0.3}, "direction_of_C#1's_move": "86° from the c axis", "isotopes_in_r²SCAN": [{"change": "¹³C in place of ¹²C at C#1", "wavenumber_cm⁻¹": 606, "shift_cm⁻¹": -21.8}], "by_method_cm⁻¹": {"r²SCAN": 628, "HSE06": 631, "PBEsol": 621, "RPBE": 613, "r²SCAN with harder PAW files at 950 eV": 628}, "methods'_range_as_%_of_their_mean": 2.9}, {"r²SCAN_wavenumber_cm⁻¹": 499, "degeneracy": 1, "lies": "5% above the host's phonon bands, but so near them that the longest longitudinal optical waves, which the cell lacks, may reach it", "shares_of_its_kinetic_energy": {"C#1": 0.56, "Ti#4": 0.15, "Mo#2": 0.07, "Mo#3": 0.07, "S#5": 0.02}, "moves_for_a_longest_of_1": {"C#1": "0.12 -0.09 -0.99", "Mo#2": "0.08 0.06 0.07", "Mo#3": "-0.02 -0.09 0.07", "Ti#4": "-0.22 0.12 0.08", "S#5": "0.00 -0.01 0.12"}, "changes_of_bonds_with_those_moves": {"C#1–Mo#2": 0.37, "C#1–Mo#3": 0.34, "C#1–Ti#4": 0.69, "C#1–S#5": 1.11}, "direction_of_C#1's_move": "9° from the c axis", "isotopes_in_r²SCAN": [{"change": "¹³C in place of ¹²C at C#1", "wavenumber_cm⁻¹": 489, "shift_cm⁻¹": -10.4}, {"change": "⁴⁶Ti in place of ⁴⁸Ti at Ti#4", "wavenumber_cm⁻¹": 501, "shift_cm⁻¹": 1.7}], "by_method_cm⁻¹": {"r²SCAN": 499, "HSE06": 518, "PBEsol": 499, "RPBE": 489, "r²SCAN with harder PAW files at 950 eV": 498}, "methods'_range_as_%_of_their_mean": 5.7}], "light_atoms_in_r²SCAN": [{"atom": "C#1", "neighbours_Å": {"Mo#2": 2.005, "Mo#3": 2.007, "Ti#4": 2.043, "S#5": 2.074}, "principal_axes": [{"axis": "0.98 -0.03 0.19", "force_constant_eV/Å²": 16.6, "own_wavenumber_cm⁻¹": 614, "quartiles_cm⁻¹": [650, 650, 650]}, {"axis": "-0.05 -0.99 0.12", "force_constant_eV/Å²": 15.7, "own_wavenumber_cm⁻¹": 597, "quartiles_cm⁻¹": [630, 630, 630]}, {"axis": "0.19 -0.13 -0.97", "force_constant_eV/Å²": 7.99, "own_wavenumber_cm⁻¹": 426, "quartiles_cm⁻¹": [330, 500, 500]}]}], "bonds_by_method_Å": {"mean from C#1 to Mo#2 and Mo#3": {"r²SCAN": 2.006, "HSE06": 2.005, "PBEsol": 2.011, "RPBE": 2.01, "r²SCAN with harder PAW files at 950 eV": 2.005}}, "host_crystal": {"primitive_cell_Å": ["3.1690 0.0000 0.0000", "-1.5845 2.7444 0.0000", "0.0000 0.0000 12.3240"], "supercell_matrices": {"72 sites": [[2, 4, 0], [2, -2, 0], [-1, 0, -1]]}}, "run_times": ["r²SCAN relaxation, force constants and local modes, in VASP, in the small cell (72 atoms): 4,050 s on 16 vCPUs (AMD EPYC).", "HSE06 relaxation and displacements, in VASP, in the small cell (72 atoms): 14,209 s on 32 vCPUs (AMD EPYC).", "PBEsol relaxation and displacements, in VASP, in the small cell (72 atoms): 1,392 s on 16 vCPUs (Intel Xeon).", "RPBE relaxation and displacements, in VASP, in the small cell (72 atoms): 1,879 s on 16 vCPUs (AMD EPYC).", "r²SCAN relaxation and displacements, in VASP, in the small cell, with harder PAW files at 950 eV (72 atoms): 10,073 s on 16 vCPUs (AMD EPYC).", "r²SCAN single point at another spin, in VASP, in the small cell (72 atoms): 473 s on 16 vCPUs (AMD EPYC)."]}